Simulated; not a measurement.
{"fragment": "N", "formula": "N", "covered_by": "(EtCp)*, 3 in the cell, or 1.9 a nm²", "abbreviations": {"EtCp": "ethylcyclopentadienyl, C7H9"}, "face": "Ru(0001)", "about": "Part of a network of reactions for the thermal atomic layer deposition of Ru on itself. The slab was cut from the crystal at rev-vdW-DF2's lattice (a = 2.711, c = 4.276 Å), and is 6.4 Å thick, with its lowest 50% of atoms held. In rev-vdW-DF2's tests of this slab with Cl, CO and an adatom, a finer k-mesh than the energies' moved an energy of adsorption by up to 0.01 eV (0.5%), a wider cell (where the site was the same) by 0.01 eV (0.6%), and more held layers by 0.07 eV (3.3%), where the percentages are of those energies' mean size.", "method": "Plane-wave PAW DFT in our DFT code. rev-vdW-DF2 made the structures and vibrations, from starts that learned potentials proposed, and r²SCAN+rVV10, optB88-vdW and RPBE are single points on those structures. optB88-vdW is close kin to rev-vdW-DF2, so their agreement shows little. RPBE has no dispersion, so it binds large fragments too weakly, to the slab and to each other. A star marks what is adsorbed. Energies are electronic, with no zero-point energy unless they say so. PET-MAD ran with D3 dispersion. The slab is Ru100, with its lowest 50 atoms held, in a cell of 1.59 nm² by 25 Å, with a dipole correction. Its k-mesh is 2×2 shifted for structures and 3×3 shifted for energies, which are extrapolated from a Gaussian smearing of 0.2 eV. Each energy had a search for lower electronic states. rev-vdW-DF2's also tested for a magnet, and the other methods have spin only where it found one. In a bond or a structure the slab's atoms are marked (s) and the layer's (l), and z is from the slab's highest atom under the layer alone. Atoms count as bonded within 1.22 times the sum of their covalent radii plus 0.1 Å, and hollows of different stacking aren't told apart. Wavenumbers are with the slab held still, so by the reduced mass the stretch of a bond to one of its atoms is too low, by up to about half where that atom is much the lighter. The layer is held still too, so the stretch of a heavy atom's bond to one of its light atoms can be several times too low. The layer's copies are spectators, and whatever the equation names is added to them. Every structure has that same count, which stay whole on the slab but are arranged anew, and its energy is taken against the layer alone, as its own search arranged it, which needn't be the lowest way. What is added can squeeze the spectators into the rest of a small cell, which can cost more than on a wide face at this coverage. Only a metal atom that is added, bare or in a complex, may bond to spectators, and not if one of its ligands is their like. Any other bond to one counts as another species, and so as another step. Whether such a layer would form, or last at a process's temperature, isn't tested here.", "the_layer_alone_in_rev-vdW-DF2": {"copies_by_their_bonds": {"C to 1 Ru (×4); C to 2 Ru": 2, "C to 1 Ru (×5)": 1}}, "known_errors": ["Against 9 binding energies of H, O and small molecules on Ru, Rh and Ir, derived from measurements, the mean absolute error was 0.33 eV (29% of the mean size) in rev-vdW-DF2, 0.49 (43%) in r²SCAN+rVV10, 0.33 (29%) in optB88-vdW and 0.29 (25%) in RPBE. In rev-vdW-DF2, all of them were too strong. RPBE's error is mostly that of NH₃ and two alkanes, which it binds too weakly or not at all. In rev-vdW-DF2, 7 differences between them of over 0.2 eV (0.61 on average) were 25% off, and 100% had the right sign. So rev-vdW-DF2 missed our pass mark (0.2 eV and 25%, with differences under 50% off and 85% right in sign). Trends between faces are barely tested. No measured case had a halogen, a precursor or a large ligand, or was on Mo or a compound.", "That check is of clean faces. Among spectators only two values were checked, water's binding among O on Ru and CO's barrier to burning among O on Rh (with 0.44 of a layer, against the measured 0.5), and the mean absolute error was 0.18 eV (20% of the mean size) in rev-vdW-DF2, 0.33 (37%) in r²SCAN+rVV10, 0.18 (21%) in optB88-vdW and 0.27 (30%) in RPBE. These are too few for a pass.", "A lower arrangement may exist. A fragment that is no step's reactant has seldom had such a start.", "Of 161 random states and tops on covered faces, a search twice as long from another seed found one lower by over 0.1 eV for 29 (18%), by 1.12 eV at most, and only a higher one for 25. It found one for 1 of the 2 that had none.", "In 14 random cases with no spin in the narrower cells, VASP's r²SCAN+rVV10 gave the saddles' heights over their two ends within 0.008 eV of this program's on average (1.0% of their mean size), and 0.04 eV at worst."], "search": "The learned potential PET-MAD relaxed 73 starts, and then 32 changes to the lowest. Some were set aside, as a spectator broke up (11 starts); it bonded to a spectator (1 start). Another learned potential relaxed the lowest again. DFT relaxed 4 of the proposed structures.", "reaction": "NH3(g) → N* + 1.5 H2(g)", "its_energy_eV": {"covered": {"rev-vdW-DF2": -0.3, "r²SCAN+rVV10": -0.27, "optB88-vdW": -0.3, "RPBE": -0.03, "range": "0.27 eV, 120% of their mean size (0.03 eV without RPBE)", "signs": "too near zero to tell"}, "clean": {"rev-vdW-DF2": -0.37, "r²SCAN+rVV10": -0.38, "optB88-vdW": -0.38, "RPBE": 0.05}}, "rise_from_the_clean_face_eV": {"rev-vdW-DF2": 0.08, "r²SCAN+rVV10": 0.11, "optB88-vdW": 0.08, "RPBE": -0.08, "range": "0.19 eV, of values near zero (0.03 eV without RPBE)", "signs": "differ, but only by RPBE's"}, "in_rev-vdW-DF2": {"bonded": "N to 3 Ru", "bonded_on_the_clean_face": "N to 3 Ru", "bonds_to_the_slab_Å": {"N1–Ru(s)": [1.92, 1.92, 1.93]}, "bader_charge_e": -0.9, "work_function_eV": {"the_layer_alone": 3.76, "with_it": 3.83}, "wavenumbers_cm-1": "470 476 539", "to_the_nearest_spectators_Å": ["N1–H(l) 3.11", "N1–H(l) 3.17", "N1–H(l) 3.93"], "structure_Å": "N1 0.00 0.00 0.94; Ru(s) -1.40 -0.82 -0.08; Ru(s) 0.03 1.64 -0.06; Ru(s) 1.40 -0.82 -0.09; H(l) 1.83 -1.97 2.50; H(l) -2.71 0.54 2.49; H(l) -3.00 -1.97 2.53"}, "notes": ["Some of the clean face's values are from a cell of another width."], "run_times": ["a search for a fragment's layers with the learned potential PET-MAD (244 atoms): 4,527 s on 16 vCPUs (AMD EPYC).", "anneals by molecular dynamics, and relaxations with a learned potential, and not DFT (148 atoms): 138 s on one shared H100.", "relaxations with a learned potential, and not DFT, 2 runs (148 to 149 atoms): 1 to 2 s each on one shared H100.", "rev-vdW-DF2 relaxation of a slab in our DFT code, 8 runs (148 to 149 atoms): 525 to 1,588 s each on 16 vCPUs (AMD EPYC, Intel Xeon).", "rev-vdW-DF2 single point on a slab in our DFT code, with a search for lower electronic states, 4 runs (148 to 149 atoms): 71 to 998 s each on 16 vCPUs (AMD EPYC).", "a search for a fragment's poses with the learned potential PET-MAD (101 atoms): 87 s on 16 vCPUs (Intel Xeon).", "a search for a fragment's poses among spectators with the learned potential PET-MAD (149 atoms): 422 s on 16 vCPUs (AMD EPYC).", "r²SCAN+rVV10 single point on a slab in our DFT code, with a search for lower electronic states, 2 runs (148 to 149 atoms): 371 to 470 s each on 16 vCPUs (AMD EPYC).", "optB88-vdW single point on a slab in our DFT code, with a search for lower electronic states, 2 runs (148 to 149 atoms): 160 to 165 s each on 16 vCPUs (AMD EPYC, Intel Xeon).", "RPBE single point on a slab in our DFT code, with a search for lower electronic states, 2 runs (148 to 149 atoms): 97 to 141 s each on 16 vCPUs (AMD EPYC, Intel Xeon).", "rev-vdW-DF2 force constants of an adsorbate by finite differences in our DFT code (149 atoms): 593 s on 16 vCPUs (Intel Xeon)."]}